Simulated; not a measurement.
{"formula": "Pt2Cu5Au2", "space_group": "C2/m", "property": "orbital make-up of the electronic states", "method": {"name": "r²SCAN, with Löwdin's projections of the states", "program": "our DFT code", "known_error": "In our tests on 61 crystals, our DFT code and VASP agreed within 0.05 eV on a centre and 1 point on a share nine times in ten, but another choice of orbitals often changes a share by 10 to 60% of itself, and typically moves a centre by 0.1 eV, or by 0.3 for an early metal's d and 0.7 for a metal's p."}, "notes": ["Our DFT code projects the states on free atoms' orbitals, made orthogonal by Löwdin's method, and our own script averages over energy, so counts and shares are approximate.", "A shell's centre is the mean energy of the middle 80% of its filled states, over all its element's atoms, and its marks are the means around their 10% and 90% points. Its count includes its share of the bonds, so a formally empty shell has one too.", "Energies are from the Fermi level, and states are counted down to −12 eV. A shell may have gaps between its marks, so its centre is a mean and needn't be a level. Weight in a distant band can pull a mark far out, and the centre too.", "Densities of states are of both spins, and are converged to about 5%, except beside narrow peaks and in dips. Those at the Fermi level are averaged over about 0.1 eV, so beside a steep edge they take in its tail.", "These states are calculated without spin–orbit coupling, which would split Au 5d and Pt 5d."], "caution": "Some of these results are doubtful; see the notes after them.", "values": {"filled_shells": {"Pt 5d": {"electrons_per_atom": 9.3, "centre_eV": -2.94, "lower_mark_eV": -5.7, "upper_mark_eV": -0.9}, "Cu 3d": {"electrons_per_atom": 9.8, "centre_eV": -2.57, "lower_mark_eV": -4.4, "upper_mark_eV": -1.3}, "Au 5d": {"electrons_per_atom": 9.7, "centre_eV": -4.84, "lower_mark_eV": -6.3, "upper_mark_eV": -2.0}}, "states_at_the_fermi_level_per_eV_per_atom": 0.29, "mean_states_per_eV_per_atom_in_ranges_from_the_fermi_level": {"−1.5 to 0 eV": 1.05, "−0.3 to 0 eV": 0.28, "0 to 0.3 eV": 0.3, "0 to 1.5 eV": 0.28}, "shares_at_the_fermi_level_percent": {"Pt 5d": 25, "Cu 3d": 22, "Au 5d": 7, "the rest": 46}, "states_at_the_fermi_level_per_eV_per_atom_of_its_element": {"Pt 5d": 0.33, "Cu 3d": 0.11, "Au 5d": 0.087}}, "structure": {"cell": {"a": 11.304, "b": 3.858, "c": 5.969, "beta": 108.45}, "sites": [["Pt", "4i", 0.4393, 0, 0.6809], ["Cu", "2a", 0, 0, 0], ["Cu", "4i", 0.2179, 0, 0.3199], ["Cu", "4i", 0.3361, 0, 0.0048], ["Au", "4i", 0.1227, 0, 0.6795]], "relaxed_in": "r²SCAN", "starting_structure": "a calculated one from the Alexandria database"}, "ground_state": {"method": "r²SCAN", "program": "our DFT code", "energy_above_hull_meV_per_atom": 38, "magnetic_order": "none"}, "notes_on_the_results": {"notes": ["Within 1.5 eV of the Fermi level the density of states, per eV and atom and averaged over about 0.1 eV, is highest (2.27) at the lower end of that range. Within 1.5 eV of the Fermi level it is lowest (0.24) at the upper end of that range.", "The rest of the states lies in shells that aren't named, such as most elements' outer s, or in no orbital, as between the atoms. At the Fermi level it is so large that the named shells are a poor description. Most metals' empty p shells aren't projected on, so their neighbours' counts and shares take in part of that weight."]}, "run_times": {"this_property": ["Our DFT code, r²SCAN single point with density of states (9 atoms, 700 k-points, 3,888-point k-mesh for the density of states): 51 s on 16 vCPUs (AMD EPYC)."]}}